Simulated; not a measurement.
{"formula": "CuInSn2Se5", "space_group": "Cmc2_1", "property": "orbital make-up of the electronic states", "method": {"name": "r²SCAN+rVV10, with Löwdin's projections of the states", "program": "our DFT code", "known_error": "In our tests on 61 crystals, our DFT code and VASP agreed within 0.05 eV on a centre and 1 point on a share nine times in ten, but another choice of orbitals often changes a share by 10 to 60% of itself, and typically moves a centre by 0.1 eV, or by 0.3 for an early metal's d and 0.7 for a metal's p."}, "notes": ["Our DFT code projects the states on free atoms' orbitals, made orthogonal by Löwdin's method, and our own script averages over energy, so counts and shares are approximate.", "A shell's centre is the mean energy of the middle 80% of its filled states, over all its element's atoms, and its marks are the means around their 10% and 90% points. Its count includes its share of the bonds, so a formally empty shell has one too.", "Energies are from the Fermi level, and states are counted down to −12 eV, or −17 for In 5s, In 5p, Sn 5s, Sn 5p and Se 4p. A shell may have gaps between its marks, so its centre is a mean and needn't be a level. Weight in a distant band can pull a mark far out, and the centre too.", "Densities of states are of both spins, and are converged to about 5%, except beside narrow peaks and in dips. Those at the Fermi level are averaged over about 0.1 eV, so beside a steep edge they take in its tail.", "The rest of the states lies in shells that aren't named, such as most elements' outer s, or in no orbital, as between the atoms. Most metals' empty p shells aren't projected on, so their neighbours' counts and shares take in part of that weight.", "These states are calculated without spin–orbit coupling, which would split In 5p, Se 4p and Sn 5p."], "values": {"filled_shells": {"Cu 3d": {"electrons_per_atom": 9.6, "centre_eV": -2.26, "lower_mark_eV": -3.6, "upper_mark_eV": -0.8}, "In 5s": {"electrons_per_atom": 1.1, "centre_eV": -5.8, "lower_mark_eV": -11.8, "upper_mark_eV": -2.5}, "In 5p": {"electrons_per_atom": 1.6, "centre_eV": null, "lower_mark_eV": null, "upper_mark_eV": -1.3}, "Sn 5s": {"electrons_per_atom": 1.7, "centre_eV": -6.11, "lower_mark_eV": -10.1, "upper_mark_eV": -1.0}, "Sn 5p": {"electrons_per_atom": 1.9, "centre_eV": null, "lower_mark_eV": null, "upper_mark_eV": -1.0}, "Se 4p": {"electrons_per_atom": 4.5, "centre_eV": -2.74, "lower_mark_eV": -5.7, "upper_mark_eV": -0.7}}, "states_at_the_fermi_level_per_eV_per_atom": 0.38, "mean_states_per_eV_per_atom_in_ranges_from_the_fermi_level": {"−1.5 to 0 eV": 0.72, "−0.3 to 0 eV": 0.48, "0 to 0.3 eV": 0.29, "0 to 1.5 eV": 0.15}, "shares_at_the_fermi_level_percent": {"Se 4p": 60, "Cu 3d": 17, "Sn 5s": 11, "Sn 5p": 6, "In 5p": 2, "In 5s": 1, "the rest": 3}, "states_at_the_fermi_level_per_eV_per_atom_of_its_element": {"Cu 3d": 0.57, "In 5s": 0.043, "In 5p": 0.074, "Sn 5s": 0.18, "Sn 5p": 0.11, "Se 4p": 0.41}}, "structure": {"cell": {"a": 3.802, "b": 18.864, "c": 12.8}, "sites": [["Cu", "4a", 0, 0.0623, 0], ["In", "4a", 0, 0.2797, 0.4377], ["Sn", "4a", 0, 0.3946, 0.8027], ["Sn", "4a", 0, 0.4055, 0.2215], ["Se", "4a", 0, -0.0014, 0.1609], ["Se", "4a", 0, 0.1406, 0.4478], ["Se", "4a", 0, 0.1795, 0.0674], ["Se", "4a", 0, 0.1992, 0.7695], ["Se", "4a", 0, 0.4728, 0.4041]], "relaxed_in": "r²SCAN+rVV10", "starting_structure": "a calculated one from the Alexandria database"}, "ground_state": {"method": "r²SCAN+rVV10", "program": "our DFT code", "energy_above_hull_meV_per_atom": 109, "magnetic_order": "none"}, "notes_on_the_results": {"notes": ["Part of In 5p lies far down, among the s bands, which pull its lower mark down to −13.1 eV, and can pull its centre too, which comes out at −5.74 eV, so neither is given as a value.", "Part of Sn 5p lies far down, among the s bands, which pull its lower mark down to −13.2 eV, and can pull its centre too, which comes out at −4.32 eV, so neither is given as a value.", "Within 1.5 eV of the Fermi level the density of states, per eV and atom and averaged over about 0.1 eV, is highest (0.99) at the lower end of that range. Unaveraged, it is under 0.002, as in a gap or a very light band, from about +1.08 to +1.68 eV."]}, "run_times": {"this_property": ["Our DFT code, r²SCAN+rVV10 single point with density of states (18 atoms, 300 k-points, 1,944-point k-mesh for the density of states): 8.4 min on 16 vCPUs (Intel Xeon)."]}}